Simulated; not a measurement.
{"formula": "HfTi2Nb2", "space_group": "P2_1/m", "property": "Bader charges", "method": {"name": "r²SCAN, with Bader's analysis of the density", "program": "our DFT code", "known_error": "In our tests on over 100 crystals, our DFT code's and VASP's mean charges of an element differed by 0.01 e in the median, and by about 0.3 e at most, in perchlorates, where our DFT code's match a calculation with all the electrons."}, "notes": ["Sites are numbered by element in the order of the structure's list, and are given only where an element's atoms differ by 0.05 e or more.", "A Bader charge is not an oxidation state: in a salt it's usually smaller, and in an alloy it also counts how the atoms share the space.", "Our own script averages the atoms' charges, and gives any maximum of the density on a bond between two like atoms of a non-metal or metalloid to those atoms.", "Electrons between the atoms, as in an electride, count as an atom's unless the density has a maximum there.", "The values leave out spin–orbit coupling."], "structure": {"cell": {"a": 5.462, "b": 4.857, "c": 7.181, "beta": 102.9}, "sites": [["Hf", "2e", 0.2223, 0.25, 0.2465], ["Ti", "2e", 0.0881, 0.25, 0.8212], ["Ti", "2e", 0.8026, 0.25, 0.4337], ["Nb", "2e", 0.4952, 0.25, 0.6608], ["Nb", "2e", 0.6485, 0.25, 0.0412]], "relaxed_in": "r²SCAN", "starting_structure": "a calculated one from the Alexandria database"}, "values": {"mean_charges_e": {"Hf": 0.46, "Ti": 0.61, "Nb": -0.84}, "charges_of_unlike_sites_e": {"Nb1": -1.0, "Nb2": -0.68}, "mean_basin_volumes_Å3": {"Hf": 19.0, "Ti": 14.3, "Nb": 22.7}}, "ground_state": {"method": "r²SCAN", "program": "our DFT code", "energy_above_hull_meV_per_atom": 87, "magnetic_order": "none"}, "run_times": {"this_property": ["Our DFT code, r²SCAN single point with Bader charges (10 atoms, 490 k-points): 23 s on 16 vCPUs (AMD EPYC)."]}}